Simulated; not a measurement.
{"formula": "NaTaSb2O8", "space_group": "Cmmm", "property": "relaxed structure and formation energy", "method": {"name": "r²SCAN", "program": "dft", "known_error": "On oxides and halides in our tests, it missed measured formation enthalpies by 0.07 eV per atom and volumes by 1% on average. Its competing phases and elements may have used any of our builds. Put on one zero, their energies agreed within 0.13 meV per atom in nine of ten, but about one magnetic run in fifty ended in another state."}, "notes": ["A learned potential took the relaxation's first steps, and DFT finished it. No distortion of lower symmetry was looked for, except any that an order of spins or orbitals brings, so the crystal may be unstable against one.", "The values with spin–orbit coupling rest on a further run, with no atom moved. All the others leave it out.", "The hull is built from a list of measured and predicted phases of these elements, in the same method. Most of those were relaxed by a learned potential and then loosely by DFT, which in a few left the potential's cell as it was.", "In our tests the cohesive energies of 22 transition metals missed by 0.4 eV per atom on average, and a compound carries its elements' errors in proportion.", "A label such as O1 counts that element's sites, in the structure's order.", "The formation energy is relative to bcc Na, bcc Ta, rhombohedral Sb and O₂ molecules.", "Our list of phases has no other structure of this formula, so none was compared.", "The gap in r²SCAN is typically 20 to 30% too narrow, by our tests."], "values": {"formation_energy_eV_per_atom": -2.039, "energy_above_hull_meV_per_atom": 38, "cohesive_energy_eV_per_atom": 5.11, "band_gap_eV": 2.39, "gap_is_direct": true, "least_direct_gap_eV": 2.39, "density_g_per_cm3": 6.71, "volume_Å3_per_atom": 11.87, "magnetic_order": "none", "formation_energy_with_spin_orbit_eV_per_atom": -2.031, "band_gap_with_spin_orbit_eV": 2.4, "least_direct_gap_with_spin_orbit_eV": 2.4, "dimensions_of_bonding": 3, "is_polar": false, "nearest_neighbours_Å": {"Ta–O": 1.94, "Sb–O": 1.95, "Na–O": 2.19}, "neighbours": {"Na": "6 O (2 at 2.19 and 4 at 2.22 Å) [NaO₆ octahedron, angles 76 to 104°]", "Ta": "6 O (4 at 1.94 and 2 at 2.09 Å) [TaO₆ octahedron]", "Sb": "6 O (2 at 1.95, 2 at 1.98 and 2 at 2.09 Å) [SbO₆ octahedron, angles 79 to 101°]", "O1": "2 Sb at 1.98 Å (101° apart) and 1 Na at 2.19 Å", "O2": "2 Sb at 2.09 Å and 1 Ta at 2.09 Å", "O3": "1 Ta at 1.94 Å, 1 Sb at 1.95 Å (Ta–O–Sb 141°) and 1 Na at 2.22 Å"}, "shortest_distances_of_other_pairs_Å": {"Sb–Sb": 3.06, "Na–Ta": 3.13, "Na–Sb": 3.65, "Ta–Sb": 3.67}, "lowest_mixture_of_other_formulas": [{"formula": "NaSb3O8", "space_group": "C2/c", "share_of_atoms": 0.667, "formation_energy_eV_per_atom": -1.606, "structure_is_by_analogy": true}, {"formula": "Na2Ta4O11", "space_group": "R-3c", "share_of_atoms": 0.236, "formation_energy_eV_per_atom": -2.994, "structure_is_from": "the Materials Project"}, {"formula": "Ta2O5", "space_group": "C2/c", "share_of_atoms": 0.097, "formation_energy_eV_per_atom": -3.09, "structure_is_by_analogy": true}], "energy_above_that_mixture_meV_per_atom": 38}, "structure": {"cell": {"a": 6.619, "b": 6.88, "c": 6.255}, "sites": [["Na", "2a", 0, 0, 0], ["Ta", "2d", 0, 0, 0.5], ["Sb", "4l", 0, 0.5, 0.2447], ["O", "4i", 0, 0.3176, 0], ["O", "4j", 0, 0.3044, 0.5], ["O", "8o", 0.2069, 0, 0.2799]], "relaxed_in": "r²SCAN", "before_relaxation": {"source": "a calculated one from the Alexandria database", "space_group": "Cmmm", "cell": {"a": 6.699, "b": 6.985, "c": 6.328}, "sites": [["Na", "2a", 0, 0, 0], ["Ta", "2d", 0, 0, 0.5], ["Sb", "4l", 0, 0.5, 0.2451], ["O", "4i", 0, 0.3178, 0], ["O", "4j", 0, 0.3041, 0.5], ["O", "8o", 0.206, 0, 0.2809]]}}, "notes_on_the_results": {"notes": ["Through its 6 O, Na shares edges with 2 Ta, and corners with 8 Sb. Through its 6 O, Ta shares edges with 2 Na, and corners with 8 Sb. Through its 6 O, Sb shares edges with 2 Sb, and corners with 4 Na and 4 Ta.", "No moments survive from a start with parallel spins.", "The band gap is direct, at Γ."]}, "run_times": {"relaxation_and_ground_state": ["The learned potential PET-MAD, first guess at the structure, which DFT may not use (12 atoms): 17 s on 4 vCPUs (Intel Xeon).", "r²SCAN single point, 3 runs (12 atoms): from 4 s (36 k-points) to 13 s (256 k-points) on 4 vCPUs (Intel Xeon), summing to 27 s.", "r²SCAN relaxation (12 atoms, 72 k-points, 6 steps): 8 s on 4 vCPUs (Intel Xeon).", "r²SCAN single point with band energies, 2 runs (12 atoms, 72 k-points): 8 s (bands at 11 k-points) and 10 s (bands at 100 k-points) on 4 vCPUs (Intel Xeon).", "r²SCAN+SOC single point with band energies (12 atoms, 36 k-points, bands at 9 k-points): 8 s on 4 vCPUs (Intel Xeon).", "Together these used 5.2 vCPU-minutes."]}}